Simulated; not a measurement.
{"formula": "Ni6RuPt", "space_group": "P4/mmm", "property": "optical response and colour of a metal", "method": {"name": "r²SCAN", "program": "dft", "known_error": "In our tests on 21 metals, its reflectance near 633 nm missed the measured one by 4 percentage points in the median, but by 19 to 28 in copper, TiN and AuAl₂, and in an earlier test by 38 in VN."}, "notes": ["The spectrum is that of independent particles, without local fields or spin–orbit coupling. The free electrons' damping isn't calculated, but taken as 0.1 eV. The transitions between bands are smeared by 0.1 eV, and their lifetimes, which would smooth peaks and dips, are left out.", "A reflectance is a flat surface's at normal incidence, and the colour is that of its mirror reflection in daylight. They and ε are means over polarisations. The film is free-standing and has that mean ε, and the sunlight is AM1.5G. The sphere is far smaller than the wavelength, and a value for a range is a mean over photon energy.", "These are the figures of the magnetic order that is given, and can change much with that order. The plasma energy and colour can be far off if the moments are false.", "The lowest plasmon is taken as the first energy at which ε₁ rises through zero with an ε₂ under 2, or under 5 if that zero is sharp.", "The remaining notes are on the crystal's structure and ground state.", "The magnetic orders were compared without spin–orbit coupling, which is strong on Ru, and can change which is lowest.", "r²SCAN can give a metal moments that are too large, or that the real one lacks, and can choose the wrong order."], "structure": {"cell": {"a": 3.619, "c": 7.19}, "sites": [["Ni", "1a", 0, 0, 0], ["Ni", "1b", 0, 0, 0.5], ["Ni", "4i", 0, 0.5, 0.2451], ["Ru", "1c", 0.5, 0.5, 0], ["Pt", "1d", 0.5, 0.5, 0.5]], "relaxed_in": "r²SCAN", "starting_structure": "a calculated one from the Alexandria database"}, "values": {"unscreened_plasma_energy_of_free_electrons_eV": 5.73, "polarisation_of_plasmon_and_onset": "none, as they are those of the mean ε", "lowest_plasmon_eV": null, "interband_onset_eV": null, "reflectance_percent": {"450 nm": 68, "550 nm": 70, "633 nm": 68, "650 nm": 68}, "permittivity_at_633_nm": {"ε1": -13, "ε2": 31}, "interband_ε2": {"0.5 eV": 66, "0.75 eV": 52, "1 eV": 47, "1.25 eV": 43, "1.5 eV": 36, "2 eV": 30, "3 eV": 13, "5 eV": 5.2}, "plasmonic_quality_−ε1/ε2_at_633_nm": 0.41, "colour_CIELAB": {"L*": 87, "a*": -1, "b*": 1, "C*": 2}, "sunlight_absorbed_by_an_opaque_piece_percent": 29, "daylight_through_a_10_nm_film_percent": 15, "width_of_hyperbolic_range_eV": 0.0, "absorption_of_a_small_sphere_in_water_um2_per_um3": {"400 to 700 nm": 11, "700 to 1350 nm": 3.3}, "mean_interband_ε2_from_800_to_2500_nm": 47}, "ground_state": {"method": "r²SCAN", "program": "dft", "energy_above_hull_meV_per_atom": 57, "magnetic_order": "ferromagnetic"}, "notes_on_the_results": {"notes": ["The mean ε₁ first rises through zero at 8.37 eV, but with an ε₂ of 2.8 that is too damped to count as a plasmon. With such a loss a zero counts only if its width is under a fifth of its energy, and this one's width is 6.15 eV. The mean ε has no plasmon up to 24 eV.", "The mean ε₂ of the transitions between bands is already over 1 at 0.3 eV, the lowest energy that is looked at, so no onset is given.", "The absorption of a small sphere of it in water has no strong, clear peak between 0.5 and 5 eV, but rises to 102 μm² per μm³ by 5 eV. The sphere's plasmon needs ε₁ near −3.5 and a small ε₂."]}, "run_times": {"this_property": ["r²SCAN single point with independent-particle optics (8 atoms, 968 k-points, 484-point k-mesh for the optics, 147 bands, k·p interpolation between the k-points, spin-polarised): 2.1 min on 4 vCPUs (AMD EPYC)."]}}